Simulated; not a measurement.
{"formula": "V4CrCo", "space_group": "P4/mmm", "property": "plasma frequency and Fermi velocity", "method": {"name": "r²SCAN", "program": "The DFT code and BoltzTraP2 26.3.1", "known_error": "In our tests on 28 metals, its plasma frequencies missed the measured ones by 13% in the median and were mostly too high, most of all in the magnets Fe and FeSn, at 1.7 and 2.6 times the measured."}, "notes": ["BoltzTraP2 interpolated the bands from 243 irreducible k-points. The sums over the Fermi surface are at 300 K, without spin–orbit coupling. The plasma frequency is Drude's, unscreened. All electrons are taken to have one mean free path λ, which isn't calculated. Correlations that make electrons heavier are left out.", "These are the figures of the magnetic order that is given, and can change much with that order.", "The remaining notes are on the crystal's structure and ground state.", "r²SCAN puts the magnetic metals Cr, Fe and Co too low in energy beside many of their compounds, so one that has been made can seem unstable, most of all where that element is among its competing phases.", "r²SCAN can give a metal moments that are too large, or that the real one lacks, and can choose the wrong order."], "structure": {"cell": {"a": 2.911, "c": 8.888}, "sites": [["V", "2g", 0, 0, 0.3367], ["V", "2h", 0.5, 0.5, 0.1624], ["Cr", "1a", 0, 0, 0], ["Co", "1d", 0.5, 0.5, 0.5]], "relaxed_in": "r²SCAN", "starting_structure": "a calculated one from the Alexandria database"}, "values": {"plasma_frequency_eV": 4.4, "rms_fermi_velocity_1e5_m_per_s": 3.59, "resistivity_times_mean_free_path_1e-16_ohm_m2": 10.4, "lowest_plasma_frequency_eV": 3.26, "highest_plasma_frequency_eV": 4.87, "resistivity_times_mean_free_path_along_best_axis_1e-16_ohm_m2": 8.54, "resistivity_times_mean_free_path_along_worst_axis_1e-16_ohm_m2": 18.8, "spin_polarisation_of_current_percent": -14}, "ground_state": {"method": "r²SCAN", "program": "dft", "energy_above_hull_meV_per_atom": 50, "magnetic_order": "ferrimagnetic"}, "notes_on_the_results": {"notes": ["The plasma frequency is 4.87 eV in the ab plane and 3.26 along c, with a root mean square of 4.40.", "The resistivity times λ is 8.54 × 10⁻¹⁶ Ω m² in the ab plane and 18.8 along c, with a harmonic mean of 10.4.", "The mean plasma frequency is 2.88 eV for the majority spin and 3.33 eV for the minority spin, which add in squares. In these sums the two spins have 0.41 and 0.31 states per eV and atom, with root-mean-square velocities of 3.10 and 4.15 × 10⁵ m/s. With one relaxation time, the current's spin polarisation is 14%, in favour of the minority spin."]}, "run_times": {"this_property": ["r²SCAN single point with band energies (6 atoms, 1,152 k-points, bands at 105 k-points, spin-polarised): 16 s on 4 vCPUs (AMD EPYC).", "r²SCAN single point with band energies, 2 runs (6 atoms, 1,152 k-points, spin-polarised): 13 s (bands at 243 k-points) and 18 s (bands at 320 k-points) on 16 vCPUs (AMD EPYC).", "BoltzTraP2, band interpolation and Boltzmann transport, 2 runs (6 atoms): 7 s (14 bands, 105 irreducible k-points) and 7 s (15 bands, 243 irreducible k-points) on 4 vCPUs (AMD EPYC).", "Together these used 10 vCPU-minutes."]}}